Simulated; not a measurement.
{"formula": "TaVRhPt", "space_group": "Pmmm", "property": "orbital make-up of the electronic states", "method": {"name": "r²SCAN, with Löwdin's projections of the states", "program": "our DFT code", "known_error": "In our tests on 61 crystals, our DFT code and VASP agreed within 0.05 eV on a centre and 1 point on a share nine times in ten, but another choice of orbitals often changes a share by 10 to 60% of itself, and typically moves a centre by 0.1 eV, or by 0.3 for an early metal's d and 0.7 for a metal's p."}, "notes": ["Our DFT code projects the states on free atoms' orbitals, made orthogonal by Löwdin's method, and our own script averages over energy, so counts and shares are approximate.", "A shell's centre is the mean energy of the middle 80% of its filled states, over all its element's atoms, and its marks are the means around their 10% and 90% points. Its count includes its share of the bonds, so a formally empty shell has one too.", "Energies are from the Fermi level, and states are counted down to −12 eV, or −17 for Ta 5d and V 3d. A shell may have gaps between its marks, so its centre is a mean and needn't be a level. Weight in a distant band can pull a mark far out, and the centre too.", "Densities of states are of both spins, and are converged to about 5%, except beside narrow peaks and in dips. Those at the Fermi level are averaged over about 0.1 eV, so beside a steep edge they take in its tail.", "The rest of the states lies in shells that aren't named, such as most elements' outer s, or in no orbital, as between the atoms. Most metals' empty p shells aren't projected on, so their neighbours' counts and shares take in part of that weight.", "These states are calculated without spin–orbit coupling, which would split Pt 5d and Ta 5d.", "The remaining notes are on the crystal's structure and ground state.", "r²SCAN can give a metal moments that are too large, or that the real one lacks, and can choose the wrong order."], "structure": {"cell": {"a": 3.888, "b": 3.882, "c": 3.96}, "sites": [["Ta", "1a", 0, 0, 0], ["V", "1d", 0.5, 0, 0.5], ["Rh", "1f", 0.5, 0.5, 0], ["Pt", "1g", 0, 0.5, 0.5]], "relaxed_in": "r²SCAN", "starting_structure": "a calculated one from the Alexandria database"}, "values": {"filled_shells": {"Ta 5d": {"electrons_per_atom": 3.9, "centre_eV": -3.06, "lower_mark_eV": -5.8, "upper_mark_eV": -0.6}, "V 3d": {"electrons_per_atom": 3.8, "centre_eV": -1.9, "lower_mark_eV": -5.1, "upper_mark_eV": -0.4}, "Rh 4d": {"electrons_per_atom": 8.2, "centre_eV": -3.23, "lower_mark_eV": -5.5, "upper_mark_eV": -1.4}, "Pt 5d": {"electrons_per_atom": 8.8, "centre_eV": -4.43, "lower_mark_eV": -5.8, "upper_mark_eV": -2.1}}, "states_at_the_fermi_level_per_eV_per_atom": 0.56, "mean_states_per_eV_per_atom_in_ranges_from_the_fermi_level": {"−1.5 to 0 eV": 0.86, "−0.3 to 0 eV": 0.57, "0 to 0.3 eV": 0.64, "0 to 1.5 eV": 0.8}, "shares_at_the_fermi_level_percent": {"V 3d": 45, "Ta 5d": 25, "Rh 4d": 12, "Pt 5d": 8, "the rest": 10}, "states_at_the_fermi_level_per_eV_per_atom_of_its_element": {"Ta 5d": 0.55, "V 3d": 1.0, "Rh 4d": 0.28, "Pt 5d": 0.18}}, "ground_state": {"method": "r²SCAN", "program": "our DFT code", "energy_above_hull_meV_per_atom": 10, "magnetic_order": "antiferromagnetic"}, "notes_on_the_results": {"notes": ["Within 1.5 eV of the Fermi level the density of states, per eV and atom and averaged over about 0.1 eV, is highest (1.27) at −1.25 eV. Within 1.5 eV of the Fermi level it is lowest (0.56) at −0.05 eV."]}, "run_times": {"this_property": ["Our DFT code, r²SCAN single point with density of states (16 atoms, 225 k-points, 1,700-point k-mesh for the density of states, spin-polarised): 71 s on 16 vCPUs (AMD EPYC)."]}}